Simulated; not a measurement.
{"formula": "C21H14BrFO2S", "space_group": "P-1", "property": "Bader charges", "method": {"name": "r²SCAN+rVV10, with Bader's analysis of the density", "program": "our DFT code", "known_error": "In our tests on over 100 crystals, our DFT code's and VASP's mean charges of an element differed by 0.01 e in the median, and by about 0.3 e at most, in perchlorates, where our DFT code's match a calculation with all the electrons."}, "notes": ["Sites are numbered by element in the order of the structure's list, and are given only where an element's atoms differ by 0.05 e or more.", "A Bader charge is not an oxidation state: in a salt it's usually smaller, and in an alloy it also counts how the atoms share the space.", "Our own script averages the atoms' charges, and gives any maximum of the density on a bond between two like atoms of a non-metal or metalloid to those atoms.", "The remaining notes are on the crystal's structure and ground state.", "In a crystal of molecules, the gap in r²SCAN+rVV10 was typically 35 to 45% narrower than by G₀W₀ in our tests."], "structure": {"cell": {"a": 7.803, "b": 10.533, "c": 11.032, "alpha": 73, "beta": 73.41, "gamma": 80.63}, "sites": [["C", "2i", 0.0354, 0.0802, 0.1097], ["C", "2i", 0.067, 0.943, 0.3611], ["C", "2i", 0.0883, 0.6542, 0.7261], ["C", "2i", 0.086, 0.5674, 0.6538], ["C", "2i", 0.0957, 0.0459, 0.6711], ["C", "2i", 0.1114, 0.9786, 0.797], ["C", "2i", 0.1508, 0.6045, 0.8377], ["C", "2i", 0.142, 0.4331, 0.6897], ["C", "2i", 0.1959, 0.0709, 0.1442], ["C", "2i", 0.2141, 0.001, 0.2683], ["C", "2i", 0.2018, 0.3841, 0.803], ["C", "2i", 0.2084, 0.469, 0.8783], ["C", "2i", 0.2728, 0.4235, 0.996], ["C", "2i", 0.2871, 0.6789, 0.2333], ["C", "2i", 0.3255, 0.4642, 0.1667], ["C", "2i", 0.3396, 0.3039, 0.0658], ["C", "2i", 0.3364, 0.5325, 0.2536], ["C", "2i", 0.3745, 0.3282, 0.1781], ["C", "2i", 0.3982, 0.4545, 0.3612], ["C", "2i", 0.4399, 0.252, 0.2852], ["C", "2i", 0.4473, 0.3188, 0.3745], ["H", "2i", 0.0244, 0.132, 0.0111], ["H", "2i", 0.0427, 0.7585, 0.6951], ["H", "2i", 0.08, 0.8883, 0.4583], ["H", "2i", 0.1561, 0.6717, 0.8939], ["H", "2i", 0.1377, 0.3687, 0.6302], ["H", "2i", 0.1782, 0.6993, 0.3145], ["H", "2i", 0.2102, 0.0911, 0.5982], ["H", "2i", 0.2367, 0.9713, 0.8239], ["H", "2i", 0.2454, 0.2791, 0.8313], ["H", "2i", 0.2463, 0.7235, 0.1424], ["H", "2i", 0.3431, 0.9914, 0.29], ["H", "2i", 0.4009, 0.7291, 0.2302], ["H", "2i", 0.4091, 0.501, 0.4339], ["H", "2i", 0.4858, 0.1478, 0.2968], ["O", "2i", 0.2645, 0.5211, 0.0572], ["O", "2i", 0.4513, 0.9146, 0.9293], ["S", "2i", 0.3848, 0.1495, 0.0248], ["Br", "2i", 0.4651, 0.7795, 0.477], ["F", "2i", 0.0265, 0.6158, 0.5444]], "relaxed_in": "r²SCAN+rVV10", "starting_structure": "a measured one from the Crystallography Open Database"}, "values": {"mean_charges_e": {"C": 0.04, "H": 0.07, "O": -1.24, "S": 1.43, "Br": -0.12, "F": -0.69}, "charges_of_unlike_sites_e": {"C1": -0.03, "C2": -0.03, "C3": 0.02, "C4": 0.47, "C5": -0.05, "C6": -0.04, "C7": -0.01, "C8": 0.02, "C9": -0.2, "C10": -0.02, "C11": -0.02, "C12": 0.03, "C13": 0.46, "C14": -0.01, "C15": 0.44, "C16": -0.16, "C17": 0.06, "C18": 0.01, "C19": 0.02, "C20": 0.04, "C21": -0.12, "H1": 0.06, "H2": 0.09, "H3": 0.06, "H4": 0.09, "H5": 0.09, "H6": 0.05, "H7": 0.06, "H8": 0.11, "H9": 0.07, "H10": 0.05, "H11": 0.07, "H12": 0.03, "H13": 0.07, "H14": 0.09, "O1": -1.15, "O2": -1.33}, "mean_basin_volumes_Å3": {"C": 10.4, "H": 6.6, "O": 15.6, "S": 14.6, "Br": 36.9, "F": 15.6}}, "ground_state": {"method": "r²SCAN+rVV10", "program": "our DFT code", "energy_above_hull_meV_per_atom": 246, "magnetic_order": "none"}, "run_times": {"this_property": ["Our DFT code, r²SCAN+rVV10 single point with Bader charges (80 atoms, 60 k-points): 40 s on 16 vCPUs (AMD EPYC)."]}}